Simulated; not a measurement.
{"formula": "La8Ru2Zn", "space_group": "C2/m", "property": "electric field gradients and quadrupole couplings", "method": {"name": "r²SCAN", "program": "dft", "known_error": "In our tests on 74 crystals, none a known magnet or with a U, 83 quadrupole couplings lay typically 10% from the measured ones, but small ones can be far off, and in four salts with nearly degenerate d orbitals Fe's Mössbauer splittings were mostly 1.6 to 3 times too large."}, "notes": ["The gradients are for atoms at rest. Vzz is the tensor's principal value of largest size. A coupling is the size of eQVzz/h, for the isotope's tabulated quadrupole moment Q (Stone, IAEA, INDC(NDS)-0833, 2021). A site's number counts its element's sites in the structure's order.", "The gradients are those of the magnetic state, whose order, uneven filling of the orbitals or slight distortion can give a site a gradient or an asymmetry that the structure's symmetry forbids. Where it makes a site's atoms differ, the largest is given. An NQR line leaves out the hyperfine field of that order, which would split it."], "caution": "Some of these results are doubtful; see the notes after them.", "values": {"sites": {"La1": {"Vzz_1e21_V_per_m2": 10.2, "asymmetry": 0.44, "Vzz_axis": "at 57° to its shortest bond (to Ru)", "isotope": "139La", "quadrupole_coupling_size_MHz": 50.9, "highest_NQR_line_MHz": 10.7}, "La2": {"Vzz_1e21_V_per_m2": 9.82, "asymmetry": 0.53, "Vzz_axis": "towards a neighbouring Ru", "isotope": "139La", "quadrupole_coupling_size_MHz": 48.9, "highest_NQR_line_MHz": 10.2}, "La3": {"Vzz_1e21_V_per_m2": 11.6, "asymmetry": 0.76, "Vzz_axis": "at 12° to its shortest bond (to Ru)", "isotope": "139La", "quadrupole_coupling_size_MHz": 57.7, "highest_NQR_line_MHz": 11.6}, "Ru": {"Vzz_1e21_V_per_m2": -21.8, "asymmetry": 0.15, "isotope": "101Ru", "quadrupole_coupling_size_MHz": 243, "highest_NQR_line_MHz": 72.5}, "Zn": {"Vzz_1e21_V_per_m2": -10.9, "asymmetry": 0.61, "isotope": "67Zn", "quadrupole_coupling_size_MHz": 32.2, "highest_NQR_line_MHz": 9.1}}}, "structure": {"cell": {"a": 12.793, "b": 8.731, "c": 7.009, "beta": 109.47}, "sites": [["La", "4i", 0.1187, 0, 0.7035], ["La", "4i", 0.3299, 0, 0.197], ["La", "8j", 0.1184, 0.2982, 0.2826], ["Ru", "4i", 0.1678, 0, 0.3432], ["Zn", "2a", 0, 0, 0]], "relaxed_in": "r²SCAN", "starting_structure": "a calculated one from the Alexandria database"}, "ground_state": {"method": "r²SCAN", "program": "dft", "energy_above_hull_meV_per_atom": 92, "magnetic_order": "ferromagnetic", "kind_of_order_is_decided_in_this_method": false}, "notes_on_the_results": {"notes": ["At Ru and Zn, a coarser mesh of k-points may change the gradient by up to a quarter, or by 0.04 × 10²¹ V/m² where it is small.", "The remaining notes are on the crystal's structure and ground state.", "The magnetic order is undecided, since the lowest states are too close to rank with confidence. DFT often gives a metal weak moments that the real one lacks, so this one's may not be real."]}, "run_times": {"this_property": ["r²SCAN single point with electric field gradients, 2 runs (11 atoms, spin-polarised): 64 s (252 k-points) and 2.0 min (540 k-points) on 16 vCPUs (AMD EPYC)."]}}